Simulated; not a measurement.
{"formula": "Ba7In2Se6F8", "space_group": "C2/m", "property": "Seebeck coefficient against doping and temperature", "of": {"carriers": "holes"}, "method": {"name": "Boltzmann equation at a constant relaxation time, on HSE06's bands with spin–orbit coupling, as our own script fitted them to its levels and r²SCAN's", "program": "The DFT code and BoltzTraP2 26.3.1", "known_error": "In our only tests with gaps over 1 eV in r²SCAN, on three oxides and TiCoSb, whose gaps reach 2.2 eV, it fell short of all 14 measured coefficients, typically by a third. Our checks add no k-points between the lines that a note describes, so a value can occasionally be off by several times what they show, above all where many bands cross near an edge, as in a supercell."}, "notes": ["Each mass is that of one parabolic band with as many holes and the same conductivity or Seebeck coefficient.", "While one sign of carrier conducts, the coefficient depends on how the relaxation time changes with energy, and not on its length. The second set of values has scattering in proportion to the density of states, which in doped crystals missed measurements by more, nearly always falling short, and sometimes had the wrong sign.", "The highest power factor is sought among the dopings of 10¹⁷ to 10²¹ per cm³ that give the coefficient the carriers' own sign, and leave the Fermi level within 0.5 eV of the gap.", "Doping only moves the Fermi level in the static crystal's bands, which is crude at 10²¹ per cm³. Phonon drag and polarons are left out, and whether the crystal can be so doped or so heated isn't calculated.", "The remaining notes are on the crystal's structure and ground state.", "The gap in r²SCAN is typically 20 to 30% too narrow, by our tests."], "caution": "Some of these results are doubtful; see the notes after them.", "values": {"net_doping_per_cm3": [1e+18, 1e+19, 1e+20, 1e+21], "seebeck_coefficient_microvolt_per_K": {"300 K": [539, 341, 147, 57], "600 K": [630, 432, 239, 96], "900 K": [696, 498, 303, 135]}, "seebeck_coefficient_with_scattering_by_density_of_states_microvolt_per_K": {"300 K": [509, 311, 111, -17], "600 K": [576, 378, 180, 16], "900 K": [632, 434, 237, 64]}, "seebeck_coefficient_by_axis_microvolt_per_K": {"best conducting": {"300 K": [540, 342, 148, 24], "600 K": [621, 423, 229, 79], "900 K": [688, 490, 295, 132]}, "second": {"300 K": [524, 325, 127, 148], "600 K": [632, 435, 254, 146], "900 K": [725, 528, 335, 149]}, "third": {"300 K": [null, null, null, -3], "600 K": [759, 559, 337, 48], "900 K": [703, 504, 299, 105]}}, "conductivity_over_relaxation_time_1e18_per_ohm_m_s": {"300 K": [0.021, 0.21, 1.9, 7.3], "600 K": [0.013, 0.13, 1.2, 6.7], "900 K": [0.0084, 0.084, 0.8, 5.7]}, "conductivity_over_relaxation_time_by_axis_1e18_per_ohm_m_s": {"best conducting": {"300 K": [0.051, 0.5, 4.5, 15], "600 K": [0.029, 0.29, 2.7, 14], "900 K": [0.019, 0.19, 1.8, 12]}, "second": {"300 K": [0.013, 0.12, 1.0, 6.0], "600 K": [0.0067, 0.067, 0.61, 5.5], "900 K": [0.0049, 0.049, 0.48, 4.4]}, "third": {"300 K": [null, null, null, 0.83], "600 K": [0.0018, 0.018, 0.19, 0.99], "900 K": [0.0016, 0.016, 0.15, 0.9]}}, "fermi_level_below_the_valence_band_top_eV": {"300 K": [-0.11, -0.05, 0.02, 0.15], "600 K": [-0.28, -0.16, -0.04, 0.13], "900 K": [-0.48, -0.3, -0.12, 0.09]}, "conductivity_mass_in_electron_masses": {"300 K": [1.3, 1.3, 1.5, 3.8], "600 K": [2.2, 2.2, 2.4, 4.2], "900 K": [3.3, 3.4, 3.5, 4.9]}, "seebeck_mass_in_electron_masses": {"300 K": [1.4, 1.4, 1.3, 1.9], "600 K": [1.4, 1.4, 1.4, 1.7], "900 K": [1.6, 1.6, 1.6, 1.8]}, "highest_power_factor_over_relaxation_time_1e10_W_per_m_K2_s": {"300 K": 4.2, "600 K": 7.4, "900 K": 11}, "doping_at_that_power_factor_per_cm3": {"300 K": 7e+19, "600 K": 2e+20, "900 K": 6e+20}, "seebeck_coefficient_at_that_power_factor_microvolt_per_K": {"300 K": 182, "600 K": 172, "900 K": 169}, "gap_of_these_bands_eV": 2.12}, "structure": {"cell": {"a": 24.162, "b": 4.412, "c": 10.941, "beta": 106.85}, "sites": [["Ba", "2a", 0, 0, 0], ["Ba", "4i", 0.1721, 0, 0.24], ["Ba", "4i", 0.3654, 0, 0.0988], ["Ba", "4i", 0.4578, 0, 0.6457], ["In", "4i", 0.1716, 0, 0.624], ["Se", "4i", 0.0674, 0, 0.6336], ["Se", "4i", 0.2383, 0, 0.8496], ["Se", "4i", 0.3113, 0, 0.4994], ["F", "4i", 0.064, 0, 0.2604], ["F", "4i", 0.113, 0, 0.9968], ["F", "4i", 0.3835, 0, 0.836], ["F", "4i", 0.4766, 0, 0.1203]], "relaxed_in": "r²SCAN", "starting_structure": "a measured one from the Crystallography Open Database"}, "ground_state": {"method": "r²SCAN", "program": "dft", "energy_above_hull_meV_per_atom": 0, "magnetic_order": "none"}, "notes_on_the_results": {"notes": ["The bands are r²SCAN's, corrected by a fit to HSE06's own levels at 36 k-points. Near the edges the fit misses a point that is left out of it by about 3 meV, on average.", "The bands have a gap of 2.12 eV, against a gap of 1.66 eV in r²SCAN with spin–orbit coupling.", "Within 0.3 eV of their top, the valence bands have maxima at Γ (one valley), at Γ (one valley, 0.15 eV lower) and at the zone-boundary point k = (1, 0, −0.5) (one valley, 0.26 eV lower). Here k is in the reciprocal axes of the conventional cell. Valleys with a barrier of under 15 meV between them count as one. Where two bands cross, the interpolation can make the crossing look like a valley.", "The sums count the calculated bands' states within 1.2 eV of the band edges, with BoltzTraP2's limit on the Fermi function's argument (fd._FD_XMAX) set to 60. For the second set, our script finds the mean squared velocity at each energy in bins of 0.005 meV, on up to eight randomly shifted k-meshes.", "BoltzTraP2 interpolated the bands from 530 k-points that symmetry leaves distinct, and misses further points near the edges by about 1 meV. The crystal's lattice planes lie up to 11.6 Å apart, so each k-point near a band edge was put on a line of 16 across the zone, at right angles to those planes. As a check, the sums were repeated with lines of half as many, and with a Fourier series that is smoother from one line to the next, each time with other random shifts. That changes the given tables of Seebeck coefficients and conductivities by 1% or less, with a coefficient's size taken as at least 86 μV/K and at most 500. The values along an axis are null wherever it conducts under 2% as well as the best, since the fit's errors of a few meV can exceed the bands' own dispersion along it.", "The values without an axis are for grains of all orientations side by side. In so low a symmetry the axes are the conductivity's principal ones, which are found anew at each doping and temperature. It can conduct under 5% as well along the third as it does at best, so the coefficient there is of little use."]}, "run_times": {"this_property": ["r²SCAN+SOC single point with band energies, 6 runs (23 atoms, 25 k-points): from 22 s (bands at 7 k-points) to 69 s (bands at 49 k-points) on 16 vCPUs (AMD EPYC), summing to 4.8 min.", "Gaussian-process model of a hybrid's correction to the bands, 3 runs: 1 s each on 4 vCPUs (Intel Xeon), summing to 3 s.", "HSE06+SOC single point with band energies, 5 runs (23 atoms, 10 k-points, bands at 6 k-points, light settings): 85 s to 1.9 min each on 32 vCPUs (AMD EPYC), summing to 8.2 min.", "r²SCAN+SOC single point with band energies, 6 runs (23 atoms, 25 k-points): from 2.1 min (bands at 66 k-points) to 3.9 min (bands at 67 k-points) on 16 vCPUs (Intel Xeon), summing to 20 min.", "BoltzTraP2, band interpolation and Boltzmann transport, 3 runs (23 atoms, 11 bands): from 9 s (272 irreducible k-points) to 13 s (530 irreducible k-points) on 4 vCPUs (AMD EPYC), summing to 35 s.", "BoltzTraP2, band interpolation and search for valleys (23 atoms, 11 bands, 135 irreducible k-points): 3 s on 4 vCPUs (AMD EPYC).", "Together these used 11 vCPU-hours."]}}